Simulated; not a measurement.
{"formula": "Mn2O(BO3)", "space_group": "P2_1/c", "property": "altermagnetism and spin splitting", "method": {"name": "r²SCAN+U (U = 1.7 eV on Mn)", "program": "dft", "known_error": "Its classing of a given order agreed with a second analysis for all 137 antiferromagnets in our tests, so it is as sure as the calculated order and structure."}, "notes": ["The remaining notes are on the crystal's structure and ground state.", "In our tests on oxides, the gap in r²SCAN with a U missed measured ones by 0.5 eV on average, and was about as often too wide as too narrow.", "r²SCAN+U can choose the wrong magnetic order, or give one to a crystal that really has none.", "With a U, an order of the d orbitals can distort a crystal far more than it really does."], "values": {"is_altermagnet": false, "largest_spin_moment_within_a_sphere_μB": 4.16, "best_other_order_less_best_altermagnet_meV_per_magnetic_atom": -20}, "structure": {"cell": {"a": 3.263, "b": 9.521, "c": 9.801, "beta": 108.5}, "sites": [["Mn", "4e", 0.1042, 0.0975, 0.3258], ["Mn", "4e", 0.2798, 0.616, 0.5601], ["B", "4e", 0.4401, 0.1714, 0.6355], ["O", "4e", 0.1048, 0.5115, 0.3869], ["O", "4e", 0.3549, 0.0323, 0.6288], ["O", "4e", 0.3669, 0.2459, 0.5083], ["O", "4e", 0.4078, 0.739, 0.7324]], "relaxed_in": "r²SCAN+U (U = 1.7 eV on Mn)", "starting_structure": "a guess, made by putting other elements into another crystal's structure, and relaxing or resizing it with learned potentials"}, "ground_state": {"method": "r²SCAN+U", "program": "dft", "energy_above_hull_meV_per_atom": 0, "magnetic_order": "antiferromagnetic"}, "notes_on_the_results": {"notes": ["In the calculated order, spins are opposed in all of the Mn2–Mn2 pairs at 2.87 Å and in all at 3.07 Å. An element's sites are numbered as they come in the structure. The real crystal's pattern can be another.", "It isn't an altermagnet, since an inversion takes one spin's atoms to the other's, which makes the two spins' bands the same at every k-point. Of the orders that were searched, the best altermagnet lies 20 meV per Mn higher. That compares the best order of each sort on the structure and k-points of the search's rougher runs, and so leaves out what each gains by relaxing.", "The remaining notes are on the crystal's structure and ground state.", "The crystal's relaxation began in space group Pnma with 28 atoms in the primitive cell, and didn't keep that symmetry."]}}